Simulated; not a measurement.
{"formula": "Mg4ZrN4", "space_group": "P-1", "property": "point defect", "of": {"defect": "Nb on Zr's site"}, "method": {"name": "DD-RSH-CAM supercell at one k-point, with the atoms held where r²SCAN left them after a search in PBEsol, and corrected for its size", "program": "VASP 6.6.1, with our DFT code for the band gap and the permittivities, and pydefect 0.10.1 for the correction", "known_error": "Seventeen donors' levels were 0.19 eV from measured ones on average, but the six deeper than 0.1 eV were 0.4 off and the worst 1.7."}, "notes": ["Charges from +1 to −1 were calculated, in a supercell of 72 atoms whose images lie 10.4 Å apart. There, at one mean-value k-point, away from Γ, VASP relaxed ten defect structures with PBEsol, and then, with r²SCAN, the best at each charge that the defect held. A relaxation stops, often at its first step in the second functional, once it is predicted to gain under 4 meV more in the first or 8 meV in the second, and that gain is counted. One that runs out of steps may have up to 50 meV left. The size correction (after Kumagai and Oba) uses a static permittivity of 12.3 to 16.7 by axis.", "Only the nearest neighbours are listed, so longer bonds may be left out.", "A shallow level's depth isn't the hybrid's own, since the model takes its mass and permittivity from the study in r²SCAN.", "The remaining notes are on the crystal's structure and ground state.", "The gap in r²SCAN is typically 20 to 30% too narrow, by our tests."], "caution": "Some of these results are doubtful; see the notes after them.", "values": {"host_band_gap_eV": 2.85, "stable_charges": [1, 0], "transition_levels": [{"charges": "+1/0", "above_valence_band_eV": 2.83, "below_conduction_band_eV": 0.03, "kind": "shallow donor"}]}, "structure": {"cell": {"a": 5.596, "b": 5.639, "c": 8.385, "alpha": 70.53, "beta": 81.18, "gamma": 67.37}, "sites": [["Mg", "2i", 0.2175, 0.3341, 0.2824], ["Mg", "2i", 0.2402, 0.5535, 0.9287], ["Mg", "2i", 0.2445, 0.9963, 0.0808], ["Mg", "2i", 0.2572, 0.7359, 0.5003], ["Zr", "2i", 0.2306, 0.1092, 0.7172], ["N", "2i", 0.0056, 0.0846, 0.3043], ["N", "2i", 0.0219, 0.3168, 0.8826], ["N", "2i", 0.3465, 0.3388, 0.4947], ["N", "2i", 0.4952, 0.8009, 0.8993]], "relaxed_in": "r²SCAN", "starting_structure": "a calculated one from the Materials Project"}, "ground_state": {"method": "r²SCAN", "program": "our DFT code", "energy_above_hull_meV_per_atom": 115, "magnetic_order": "none"}, "notes_on_the_results": {"notes": ["VASP then ran DD-RSH-CAM on two of the defect's structures and on the perfect cell, with the atoms held. Those are the states that were stable in r²SCAN or might become so, with any other spin that lay lowest in PBEsol but that neither of the two could hold, and the hybrid hasn't tested any other charge. The valence-band top is the perfect cell's highest level, moved by r²SCAN's step from its k-point to the true top, and the gap of 2.9 eV is DD-RSH-CAM's by our DFT code. DD-RSH-CAM's share of exact exchange falls from 100% at short range to 18% at long range, which is the inverse of the crystal's electronic permittivity, and is half way between at 0.4 Å. Where a band edge is made of d levels whose shell isn't full, DD-RSH-CAM's gap can be far too wide: by 1 to 3 eV in the monoxides from MnO to NiO (Liu et al., 2020, J. Phys.: Condens. Matter 32, 015502). In our tests it is 0.7 eV too wide in TiO₂, whose shell is empty, and in LiCoO₂, whose cobalt has no moment, it is 6.5 eV where HSE06 gives 4.2.", "As the Fermi level rises through the gap, the defect's charge goes from +1 to 0. (+1/0) is shallow: no deeper state of its electron was found, and a hydrogen-like model with a calculated band mass of 0.38 free-electron masses binds it by roughly 0.026 eV. No negative state was found to be stable in the gap.", "Counting from the valence-band top, the study from r²SCAN's energies, in HSE06's gap of 2.4 eV, has (+1/0) shallow, about 0.026 eV from the conduction-band bottom by a hydrogen-like model.", "At a charge of +1, it has 4 N at 1.95 to 2.01 Å, where Zr had 4 N at 2.05 to 2.12 Å.", "In DD-RSH-CAM some of the charge is in a band at a charge of 0, so that state is left out.", "Where Nb has a partly filled d or f shell, its levels are less sure, since its structures and spins come from semilocal functionals, and a hybrid too can misplace such a shell. At a charge of −1 the extra electrons spread widely from each of the search's usual starting structures that settled in PBEsol, whose conduction band lies too low. So four distorted starting structures were relaxed again at a k-point where that band lies 0.51 eV higher. None gave a settled structure with those electrons localised in the gap. A DX centre isn't ruled out.", "These further numbers aren't settled. A state at a charge of 0 isn't counted, since some of the charge is in a band. If it is counted, then by DD-RSH-CAM's own states, at +1 and 0, (+1/0) lies 0.17 eV inside the conduction band. The energy of so spread an electron depends on the cell. At its one k-point, the perfect crystal's lowest empty level lies 0.75 eV above the conduction-band bottom, and the electron gains up to 0.34 eV by exchange with itself."]}, "run_times": {"this_property": ["Our DFT code, r²SCAN DFPT permittivity and Born charges with their ground state (18 atoms, 75 k-points, further k-points of its own for the field's response): 48 s on 16 vCPUs (AMD EPYC).", "Our DFT code, RPA@r²SCAN dielectric matrix at one q-point with its ground state (18 atoms, 4 k-points, 960 empty bands, 150 eV screening cutoff): 29 s on 16 vCPUs (AMD EPYC).", "Our DFT code, DD-RSH-CAM single point (18 atoms, 48 k-points): 2.0 min on 16 vCPUs (AMD EPYC).", "Our DFT code, DD-RSH-CAM's screened stand-in single point with band energies (18 atoms, 48 k-points, bands at 2 k-points): 92 s on 16 vCPUs (AMD EPYC).", "Our DFT code, r²SCAN single point (18 atoms, 48 k-points): 8 s on 4 vCPUs (AMD EPYC 9R45).", "Our DFT code, HSE06 single point with band energies (18 atoms, 48 k-points, bands at 2 k-points): 1.9 min on 16 vCPUs (AMD EPYC).", "Our DFT code, r²SCAN single point with band energies (18 atoms, 90 k-points, bands at 4 k-points): 8 s on 16 vCPUs (AMD EPYC).", "Our DFT code, r²SCAN DFPT Γ-point phonons, permittivity and Born charges with their ground state (18 atoms, 75 k-points, further k-points of its own for the field's response): 71 s on 16 vCPUs (AMD EPYC).", "pydefect, finite-size charge corrections, 11 runs: 2 to 3 s each on 4 vCPUs, summing to 23 s.", "Its runs, timed or not, include those on the perfect crystal, and the semilocal search for the defect's structures."]}}